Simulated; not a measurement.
{"material": "Mo(110) on SnO₂-ended BaSnO₃(001) (cubic perovskite structure)", "family": "metal films on ceramics with which they would react", "design": {"metal": "Mo(110)", "substrate": "BaSnO3(001):SnO2"}, "interface": "Mo(110) on SnO₂-ended BaSnO₃(001) (cubic perovskite structure)", "metal_structure": "bcc", "model": "A clean film on a clean face, at 0 K. It is strained to a common cell with at least six of its atoms to a layer, and never to a smaller one or a multiple of that, even where the two lattices match, so it usually meets the face at many different sites. The work of adhesion is the work to part them, or twice the metal's surface energy if that is less. The contact angle follows from it by the Young–Dupré equation.", "method": "r²SCAN+rVV10 with PAW at 450 eV, in the DFT code. The learned potential PET-MAD searched for the face's reconstruction and the film's placing, and DFT relaxed the lowest that it found, with the ceramic's lower half held and the film's outer layers rigid. There is no dipole correction. Each material's crystal and surface energy, and an insulator's band edges, were calculated once beforehand, and aren't among this design's timed runs.", "check_against_measurements": {"summary": "This method failed its check. On 45 pairs that would react, changes in the work of adhesion were 1.3 J/m² from those of liquid drops, mostly read at second hand, where 0.45 was allowed and predicting none gives 0.94. Under half of the large changes had the right sign. The drops' works were divided by 0.78, for temperature. A real drop lies on the products of its reaction, while this film lies on the unreacted crystal. The angle was not scored, and the height and any barrier are unchecked.", "properties": {}}, "warnings": ["A barrier below about 1 eV may be no barrier at all, since r²SCAN's Fermi level stops near its own conduction edge, which lies up to 0.8 eV below HSE06's."], "caution": "Some of these results are doubtful; see the notes after them.", "work_of_adhesion_J_per_m2": 2.55, "work_to_part_J_per_m2": 2.55, "work_to_part_before_sides_relax_J_per_m2": 4.64, "work_to_part_by_PET_MAD_J_per_m2": 1.92, "given_back_as_sides_relax_J_per_m2": {"film": 0.22, "ceramic": 1.87}, "contact_angle_degrees": 104, "metal_surface_energy_J_per_m2": 3.37, "ceramic_surface_energy_mean_of_both_faces_J_per_m2": 1.4, "first_layer_above_highest_ceramic_atom_angstrom": 1.27, "first_layer_to_nearest_ceramic_atom": {"Mo–Ba": {"least_angstrom": 4.39, "mean_angstrom": 4.86, "film_atoms": 12, "film_atoms_near_the_least": 4, "near_means_within_angstrom": 0.35}, "Mo–O": {"least_angstrom": 2.0, "mean_angstrom": 2.45, "film_atoms": 12, "film_atoms_near_the_least": 8, "near_means_within_angstrom": 0.35}, "Mo–Sn": {"least_angstrom": 2.61, "mean_angstrom": 2.94, "film_atoms": 12, "film_atoms_near_the_least": 8, "near_means_within_angstrom": 0.35}}, "in_the_top_angstrom_of_a_cell_of_the_bare_face": "2 O and 1 Sn", "area_angstrom2": 84.8, "film_principal_strains": [0.0357, -0.0235], "angle_as_laid_between_film_shortest_in_plane_bond_and_face_shortest_repeat_degrees": 7.1, "k_mesh": [3, 3, 1], "electron_barrier_with_HSE06_edges_eV": -0.6, "ceramic_HSE06_gap_on_its_mesh_eV": 2.64, "barrier_range_over_the_middle_atoms_eV": 1.07, "barrier_definition": "The bulk's HSE06 conduction edge, lined up on the electrostatic potential at the slab's middle atoms, less the slab's r²SCAN+rVV10 Fermi level. The range is the span of those atoms' line-ups. That span is between single sites of a thin, relaxed slab, and isn't the mean's error. In 173 test designs the innermost atoms alone moved the mean by at most about 0.25 eV.", "bulk_HSE06_and_r2SCAN_edges_seconds_on_16_CPUs": 5, "structure_relaxed_by_PET_MAD": {"cell_angstrom": [[4.118, 8.237, 0.0], [-8.237, 4.118, 0.0], [0.0, 0.0, 26.204]], "elements": ["Ba", "Ba", "Ba", "Ba", "Ba", "O", "O", "O", "O", "O", "Sn", "Sn", "Sn", "Sn", "Sn", "O", "O", "O", "O", "O", "O", "O", "O", "O", "O", "Ba", "Ba", "Ba", "Ba", "Ba", "O", "O", "O", "O", "O", "Sn", "Sn", "Sn", "Sn", "Sn", "O", "O", "O", "O", "O", "O", "O", "O", "O", "O", "Mo", "Mo", "Mo", "Mo", "Mo", "Mo", "Mo", "Mo", "Mo", "Mo", "Mo", "Mo", "Mo", "Mo", "Mo", "Mo", "Mo", "Mo", "Mo", "Mo", "Mo", "Mo", "Mo", "Mo", "Mo", "Mo", "Mo", "Mo", "Mo", "Mo", "Mo", "Mo", "Mo", "Mo", "Mo", "Mo", "Mo", "Mo", "Mo", "Mo", "Mo", "Mo", "Mo", "Mo", "Mo", "Mo", "Mo", "Mo"], "positions_angstrom": [[-4.118, 4.118, 5.596], [-4.118, 8.236, 5.596], [-4.118, 12.355, 5.596], [0.0, 4.118, 5.596], [0.0, 8.236, 5.596], [-2.059, 6.178, 5.5], [-2.059, 10.296, 5.5], [-6.177, 6.178, 5.5], [2.059, 6.178, 5.5], [-2.059, 2.06, 5.5], [-2.059, 6.177, 7.538], [-2.059, 10.296, 7.538], [-6.178, 6.177, 7.538], [2.059, 6.177, 7.538], [-2.059, 2.059, 7.538], [-4.118, 6.177, 7.538], [-4.118, 10.296, 7.538], [0.0, 2.059, 7.538], [0.0, 6.177, 7.538], [-4.118, 2.059, 7.538], [-2.059, 4.118, 7.538], [-2.059, 8.237, 7.538], [-6.178, 4.118, 7.538], [2.059, 4.118, 7.538], [2.059, 8.237, 7.538], [-4.108, 4.119, 9.621], [-4.153, 8.198, 9.536], [0.081, 0.015, 9.49], [-0.021, 4.136, 9.611], [-0.06, 8.21, 9.52], [-1.984, 6.09, 9.684], [-1.797, 10.354, 9.694], [-6.267, 6.271, 9.679], [1.845, 5.913, 9.669], [-2.073, 2.339, 9.71], [-2.119, 6.192, 11.728], [-2.221, 10.274, 11.721], [-6.136, 6.255, 11.726], [2.248, 6.344, 11.668], [-2.043, 1.857, 11.707], [-4.133, 6.186, 11.574], [-4.104, 10.25, 11.012], [0.138, 2.741, 12.197], [-0.096, 5.705, 12.231], [-4.081, 2.055, 12.312], [-2.418, 4.065, 12.229], [-1.783, 8.18, 11.749], [-6.534, 4.271, 11.866], [-5.782, 8.349, 12.264], [2.044, 8.231, 10.92], [-4.644, 9.036, 14.034], [-2.397, 12.94, 14.087], [-4.93, 11.756, 14.195], [-7.422, 10.551, 14.065], [-2.825, 15.878, 13.996], [-5.014, 14.411, 14.123], [-7.714, 13.172, 14.077], [-10.118, 11.903, 14.092], [-5.502, 17.245, 13.996], [-7.812, 15.864, 13.898], [-2.189, 10.401, 14.365], [-0.05, 14.478, 14.052], [-3.203, 8.313, 16.253], [-1.054, 12.464, 16.24], [-3.55, 11.075, 16.319], [-5.941, 9.684, 16.207], [-1.454, 15.176, 16.19], [-3.81, 13.826, 16.278], [-6.245, 12.465, 16.252], [-8.67, 11.096, 16.243], [-4.18, 16.584, 16.214], [-6.574, 15.216, 16.16], [-8.952, 13.83, 16.296], [-6.922, 17.95, 16.184], [-4.535, 9.022, 18.481], [-2.476, 13.14, 18.481], [-4.878, 11.767, 18.481], [-7.28, 10.394, 18.481], [-2.819, 15.885, 18.481], [-5.221, 14.512, 18.481], [-7.624, 13.14, 18.481], [-10.026, 11.767, 18.481], [-5.564, 17.258, 18.481], [-7.967, 15.885, 18.481], [-2.133, 10.394, 18.481], [-0.074, 14.512, 18.481], [-3.162, 8.335, 20.704], [-1.103, 12.453, 20.704], [-3.505, 11.08, 20.704], [-5.908, 9.708, 20.704], [-1.446, 15.199, 20.704], [-3.849, 13.826, 20.704], [-6.251, 12.453, 20.704], [-8.653, 11.08, 20.704], [-4.192, 16.572, 20.704], [-6.594, 15.199, 20.704], [-8.996, 13.826, 20.704], [-6.937, 17.944, 20.704]]}, "structure_relaxed_by_DFT": {"cell_angstrom": [[4.118, 8.237, 0.0], [-8.237, 4.118, 0.0], [0.0, 0.0, 26.204]], "elements": ["Ba", "Ba", "Ba", "Ba", "Ba", "O", "O", "O", "O", "O", "Sn", "Sn", "Sn", "Sn", "Sn", "O", "O", "O", "O", "O", "O", "O", "O", "O", "O", "Ba", "Ba", "Ba", "Ba", "Ba", "O", "O", "O", "O", "O", "Sn", "Sn", "Sn", "Sn", "Sn", "O", "O", "O", "O", "O", "O", "O", "O", "O", "O", "Mo", "Mo", "Mo", "Mo", "Mo", "Mo", "Mo", "Mo", "Mo", "Mo", "Mo", "Mo", "Mo", "Mo", "Mo", "Mo", "Mo", "Mo", "Mo", "Mo", "Mo", "Mo", "Mo", "Mo", "Mo", "Mo", "Mo", "Mo", "Mo", "Mo", "Mo", "Mo", "Mo", "Mo", "Mo", "Mo", "Mo", "Mo", "Mo", "Mo", "Mo", "Mo", "Mo", "Mo", "Mo", "Mo", "Mo", "Mo"], "positions_angstrom": [[-4.118, 4.118, 5.596], [-4.118, 8.236, 5.596], [-4.118, 12.355, 5.596], [0.0, 4.118, 5.596], [0.0, 8.236, 5.596], [-2.059, 6.178, 5.5], [-2.059, 10.296, 5.5], [-6.177, 6.178, 5.5], [2.059, 6.178, 5.5], [-2.059, 2.06, 5.5], [-2.059, 6.177, 7.538], [-2.059, 10.296, 7.538], [-6.178, 6.177, 7.538], [2.059, 6.177, 7.538], [-2.059, 2.059, 7.538], [-4.118, 6.177, 7.538], [-4.118, 10.296, 7.538], [0.0, 2.059, 7.538], [0.0, 6.177, 7.538], [-4.118, 2.059, 7.538], [-2.059, 4.118, 7.538], [-2.059, 8.237, 7.538], [-6.178, 4.118, 7.538], [2.059, 4.118, 7.538], [2.059, 8.237, 7.538], [-4.105, 4.129, 9.662], [-4.159, 8.196, 9.537], [0.13, 0.016, 9.49], [-0.022, 4.162, 9.635], [-0.093, 8.2, 9.502], [-2.029, 5.995, 9.663], [-1.804, 10.48, 9.65], [-6.24, 6.292, 9.686], [1.896, 5.855, 9.574], [-2.09, 2.339, 9.724], [-2.026, 6.343, 11.727], [-2.258, 10.223, 11.716], [-6.16, 6.302, 11.736], [2.246, 6.323, 11.618], [-2.103, 1.647, 11.67], [-4.145, 6.003, 11.768], [-4.116, 10.279, 10.937], [0.131, 2.956, 12.288], [0.185, 6.138, 11.885], [-4.107, 1.93, 12.202], [-2.407, 3.736, 12.842], [-2.075, 8.246, 11.204], [-6.761, 4.396, 11.888], [-5.798, 8.359, 12.253], [2.038, 8.141, 10.777], [-4.792, 9.097, 14.077], [-2.679, 12.982, 14.089], [-5.18, 11.838, 14.173], [-7.628, 10.528, 14.001], [-3.028, 16.016, 14.01], [-5.261, 14.618, 14.014], [-8.007, 13.174, 14.13], [-10.324, 11.87, 14.242], [-5.829, 17.44, 14.181], [-8.138, 15.806, 13.995], [-2.439, 10.426, 14.363], [-0.312, 14.471, 14.108], [-3.443, 8.369, 16.314], [-1.351, 12.5, 16.297], [-3.799, 11.157, 16.35], [-6.158, 9.759, 16.251], [-1.704, 15.237, 16.238], [-4.063, 13.924, 16.27], [-6.492, 12.535, 16.249], [-8.896, 11.164, 16.314], [-4.426, 16.646, 16.252], [-6.838, 15.259, 16.237], [-9.23, 13.886, 16.343], [-7.212, 17.968, 16.274], [-4.788, 9.085, 18.496], [-2.729, 13.203, 18.496], [-5.131, 11.83, 18.496], [-7.534, 10.457, 18.496], [-3.072, 15.948, 18.496], [-5.475, 14.576, 18.496], [-7.877, 13.203, 18.496], [-10.279, 11.83, 18.496], [-5.818, 17.321, 18.496], [-8.22, 15.948, 18.496], [-2.386, 10.457, 18.496], [-0.327, 14.576, 18.496], [-3.416, 8.398, 20.719], [-1.356, 12.516, 20.719], [-3.759, 11.144, 20.719], [-6.161, 9.771, 20.719], [-1.7, 15.262, 20.719], [-4.102, 13.889, 20.719], [-6.504, 12.516, 20.719], [-8.907, 11.144, 20.719], [-4.445, 16.635, 20.719], [-6.847, 15.262, 20.719], [-9.25, 13.889, 20.719], [-7.191, 18.008, 20.719]]}, "notes_on_the_results": {"known_limit": "The size of a negative barrier is unsure. Such a value says only that this method finds no barrier, with r²SCAN+rVV10's Fermi level above even HSE06's bulk conduction edge. Electrons can then enter the ceramic and bend its bands over 1 to 3 nm, so the value depends on the depth at which it's read, which here is the middle of a thin slab. On TiO₂ and titanates, and less so on NaTaO₃ and WO₃, a negative value may come more from the line-up than from bending, as it depends on which atoms place the edge. Which atoms place the edge correctly wasn't established.", "warnings": ["The ceramic's top, from which the height is taken, is at its highest O, and 1.19 Å above the bare face's. Of the atoms in its outer 1 Å, 7 of 10 O have risen by 0.11 to 1.19 Å, 1 of 5 Sn has risen by 0.11 Å and 3 of 10 O have sunk by 0.45 to 0.88 Å. The rest have kept their heights within 0.1 Å.", "By PET-MAD's energies of known phases, these two would react, by 0.13 eV an atom. This is their contact before any new phase has grown."]}, "run_times": ["search of a film's placings with PET-MAD (98 atoms): 114 s on 16 vCPUs (AMD EPYC).", "r²SCAN+rVV10 relaxation of a slab, 5 runs (48 to 98 atoms): 47 to 1,760 s each on 16 vCPUs (Intel Xeon).", "r²SCAN+rVV10 levels of a slab (98 atoms): 70 s on 16 vCPUs (Intel Xeon)."]}